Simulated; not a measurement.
{"material": "amorphous Y₀.₉La₀.₁O₁.₅ on 4H-SiC", "family": "amorphous insulators on GaN and silicon carbide", "design": {"channel": "4H-SiC", "host": "Y", "guest": "La", "share": 0.1, "nitrogen": 0}, "what": "one periodic stack of partly crystallised Y₀.₉La₀.₁O₁.₅ and 4H-SiC(0001), with two interfaces", "formula": "La4Y32C120H24O66Si120", "method": "Quenched from the melt with the learned potential PET-MAD, and partly relaxed in r²SCAN with the channel's inner planes held. The barriers use this stack's line-up, HSE06 edges for the channel, and dielectric-dependent PBE0 edges for the vibrating glass. The channel is two mirrored halves, whose backs are capped with hydrogen and face each other across a gap.", "check_against_measurements": {"summary": "Barriers for holes were compared with 18 photoemission values from three groups, mostly of simple oxides on GaN. A change of insulator within one group's values was 0.63 eV off, against 1.03 eV for predicting no change, but among the metal oxides alone it was hardly better than predicting no change. Barriers for electrons failed the same check (1.6 eV off, no better than no change), and oxynitrides, the interface's own dipole and the other properties are unchecked.", "properties": {"barrier for holes": {"bar": "missed, with an error in a change of 0.63 eV, where 0.5 was allowed and predicting no change gives 1.03", "least_change_taken_as_resolved": "0.65 eV"}}, "failed": {"barrier for electrons": "an error in a change of 1.63 eV, against a bar of 0.50 and 1.60 for predicting no change"}}, "known_limit": "Against 12 measured cases on GaN and SiC, ten of this method's conduction edges were within about 0.8 eV, as often high as low. MgO's was about 3 eV too low, and that of an oxide of Al and Ti 1.5 eV too high. So a change in the barrier for electrons between insulators was no better than predicting none.", "caveats": ["By our own rule, a cell is partly crystallised if its cations' strongest Bragg peak is over half a perfect crystal's. Glassy ones have 0.15 to 0.4 of it, and some lie between.", "The hybrid's gaps of these glasses can miss those of real films by about 2 eV either way. Silica's is 9.9 eV against a measured 8.9 (Afanas'ev and Stesmans, 2000), and MgO's barriers on GaN are 2.3 eV for holes and 0.1 for electrons, against a measured 1.2 and 2.8 (Supardan and colleagues, 2019)."], "caution": "Some of these results are doubtful; see the notes after them.", "quench_ps": 13.8, "partly_crystallised": true, "strongest_bragg_peak_of_the_cations": 0.58, "barriers_ev": {"electrons": 0.172, "holes": 2.254}, "r2scan_gap_at_one_k_point_ev": 1.532, "largest_force_left_ev_angstrom": 0.527, "structure_from_learned_potential": {"lattice_angstrom": [[9.228, 5.328, 0.0], [-9.228, 5.328, 0.0], [0.0, 0.0, 45.443]], "sites_fractional": [["Si", 0.9969, 0.5034, 0.6046], ["Si", 0.1584, 0.8326, 0.6036], ["Si", 0.9966, 0.0022, 0.6042], ["Si", 0.1664, 0.3394, 0.6039], ["Si", 0.338, 0.6736, 0.6037], ["Si", 0.3302, 0.1631, 0.6043], ["Si", 0.4973, 0.493, 0.604], ["Si", 0.6652, 0.8369, 0.6018], ["Si", 0.5021, 0.0034, 0.6028], ["Si", 0.6664, 0.3317, 0.6024], ["Si", 0.8254, 0.6688, 0.6041], ["Si", 0.8335, 0.1679, 0.6021], ["C", 0.1658, 0.6678, 0.5906], ["C", 0.3295, 0.998, 0.5899], ["C", 0.1658, 0.1694, 0.5906], ["C", 0.3345, 0.503, 0.5902], ["C", 0.4997, 0.8366, 0.5885], ["C", 0.497, 0.3287, 0.5895], ["C", 0.66, 0.665, 0.5894], ["C", 0.8332, 0.0015, 0.5886], ["C", 0.6676, 0.1676, 0.5882], ["C", 0.8319, 0.5034, 0.59], ["C", 0.9945, 0.8345, 0.5897], ["C", 0.9999, 0.3382, 0.5898], ["Si", 0.1664, 0.6667, 0.5483], ["Si", 0.3325, 0.9997, 0.5481], ["Si", 0.1666, 0.1671, 0.5483], ["Si", 0.3338, 0.5007, 0.5481], ["Si", 0.4997, 0.8337, 0.5474], ["Si", 0.4991, 0.3323, 0.5478], ["Si", 0.6653, 0.666, 0.5479], ["Si", 0.8335, 0.0002, 0.5474], ["Si", 0.6667, 0.1666, 0.5473], ["Si", 0.8335, 0.5008, 0.5481], ["Si", 0.9989, 0.8336, 0.548], ["Si", 0.0002, 0.3347, 0.5479], ["C", 0.1667, 0.5, 0.5339], ["C", 0.3333, 0.8333, 0.5339], ["C", 0.1667, 1.0, 0.5339], ["C", 0.3333, 0.3333, 0.5339], ["C", 0.5, 0.6667, 0.5339], ["C", 0.5, 0.1667, 0.5339], ["C", 0.6667, 0.5, 0.5339], ["C", 0.8333, 0.8333, 0.5339], ["C", 0.6667, 1.0, 0.5339], ["C", 0.8333, 0.3333, 0.5339], ["C", 0.0, 0.6667, 0.5339], ["C", 0.0, 0.1667, 0.5339], ["Si", 0.1667, 0.5, 0.4922], ["Si", 0.3333, 0.8333, 0.4922], ["Si", 0.1667, 1.0, 0.4922], ["Si", 0.3333, 0.3333, 0.4922], ["Si", 0.5, 0.6667, 0.4922], ["Si", 0.5, 0.1667, 0.4922], ["Si", 0.6667, 0.5, 0.4922], ["Si", 0.8333, 0.8333, 0.4922], ["Si", 0.6667, 1.0, 0.4922], ["Si", 0.8333, 0.3333, 0.4922], ["Si", 0.0, 0.6667, 0.4922], ["Si", 0.0, 0.1667, 0.4922], ["C", 0.1667, 0.6667, 0.4784], ["C", 0.3333, 0.0, 0.4784], ["C", 0.1667, 0.1667, 0.4784], ["C", 0.3333, 0.5, 0.4784], ["C", 0.5, 0.8333, 0.4784], ["C", 0.5, 0.3333, 0.4784], ["C", 0.6667, 0.6667, 0.4784], ["C", 0.8333, 0.0, 0.4784], ["C", 0.6667, 0.1667, 0.4784], ["C", 0.8333, 0.5, 0.4784], ["C", 0.0, 0.8333, 0.4784], ["C", 0.0, 0.3333, 0.4784], ["Si", 0.1667, 0.6667, 0.4368], ["Si", 0.3333, 0.0, 0.4368], ["Si", 0.1667, 0.1667, 0.4368], ["Si", 0.3333, 0.5, 0.4368], ["Si", 0.5, 0.8333, 0.4368], ["Si", 0.5, 0.3333, 0.4368], ["Si", 0.6667, 0.6667, 0.4368], ["Si", 0.8333, 0.0, 0.4368], ["Si", 0.6667, 0.1667, 0.4368], ["Si", 0.8333, 0.5, 0.4368], ["Si", 0.0, 0.8333, 0.4368], ["Si", 0.0, 0.3333, 0.4368], ["C", 1.0, 0.5, 0.4231], ["C", 0.1667, 0.8333, 0.4231], ["C", 0.0, 0.0, 0.4231], ["C", 0.1667, 0.3333, 0.4231], ["C", 0.3333, 0.6667, 0.4231], ["C", 0.3333, 0.1667, 0.4231], ["C", 0.5, 0.5, 0.4231], ["C", 0.6667, 0.8333, 0.4231], ["C", 0.5, 1.0, 0.4231], ["C", 0.6667, 0.3333, 0.4231], ["C", 0.8333, 0.6667, 0.4231], ["C", 0.8333, 0.1667, 0.4231], ["Si", 1.0, 0.5, 0.3814], ["Si", 0.1667, 0.8333, 0.3814], ["Si", 0.0, 0.0, 0.3814], ["Si", 0.1667, 0.3333, 0.3814], ["Si", 0.3333, 0.6667, 0.3814], ["Si", 0.3333, 0.1667, 0.3814], ["Si", 0.5, 0.5, 0.3814], ["Si", 0.6667, 0.8333, 0.3814], ["Si", 0.5, 1.0, 0.3814], ["Si", 0.6667, 0.3333, 0.3814], ["Si", 0.8333, 0.6667, 0.3814], ["Si", 0.8333, 0.1667, 0.3814], ["C", 0.1667, 0.6667, 0.3675], ["C", 0.3333, 0.0, 0.3675], ["C", 0.1667, 0.1667, 0.3675], ["C", 0.3333, 0.5, 0.3675], ["C", 0.5, 0.8333, 0.3675], ["C", 0.5, 0.3333, 0.3675], ["C", 0.6667, 0.6667, 0.3675], ["C", 0.8333, 0.0, 0.3675], ["C", 0.6667, 0.1667, 0.3675], ["C", 0.8333, 0.5, 0.3675], ["C", 0.0, 0.8333, 0.3675], ["C", 0.0, 0.3333, 0.3675], ["H", 0.1667, 0.6667, 0.344], ["H", 0.3333, 0.0, 0.344], ["H", 0.1667, 0.1667, 0.344], ["H", 0.3333, 0.5, 0.344], ["H", 0.5, 0.8333, 0.344], ["H", 0.5, 0.3333, 0.344], ["H", 0.6667, 0.6667, 0.344], ["H", 0.8333, 0.0, 0.344], ["H", 0.6667, 0.1667, 0.344], ["H", 0.8333, 0.5, 0.344], ["H", 0.0, 0.8333, 0.344], ["H", 0.0, 0.3333, 0.344], ["Si", 0.9972, 0.5005, 0.0004], ["Si", 0.1671, 0.8336, 0.9987], ["Si", 0.9999, 0.0051, 0.9999], ["Si", 0.1692, 0.3386, 0.9992], ["Si", 0.3354, 0.6697, 0.9993], ["Si", 0.3326, 0.1668, 0.0], ["Si", 0.4978, 0.4969, 0.0012], ["Si", 0.6659, 0.8304, 0.9987], ["Si", 0.5002, 0.0021, 0.9978], ["Si", 0.6647, 0.3347, 0.0037], ["Si", 0.8324, 0.6699, 1.0], ["Si", 0.8357, 0.1692, 0.9979], ["C", 0.166, 0.6671, 0.0135], ["C", 0.3335, 0.9992, 0.0132], ["C", 0.1672, 0.17, 0.0139], ["C", 0.3337, 0.5031, 0.0141], ["C", 0.5018, 0.8367, 0.0131], ["C", 0.4982, 0.331, 0.0154], ["C", 0.6659, 0.6665, 0.0144], ["C", 0.8312, 0.001, 0.0131], ["C", 0.6677, 0.1669, 0.0129], ["C", 0.8322, 0.5027, 0.0144], ["C", 0.0013, 0.8364, 0.0133], ["C", 0.9991, 0.3343, 0.0136], ["Si", 0.1669, 0.6669, 0.055], ["Si", 0.3332, 0.9993, 0.0548], ["Si", 0.1667, 0.1673, 0.0551], ["Si", 0.3331, 0.5008, 0.0552], ["Si", 0.5003, 0.834, 0.0547], ["Si", 0.4996, 0.3327, 0.0562], ["Si", 0.6667, 0.6672, 0.0554], ["Si", 0.8328, 0.0003, 0.0548], ["Si", 0.6668, 0.1661, 0.0552], ["Si", 0.833, 0.5006, 0.0559], ["Si", 0.0005, 0.8342, 0.055], ["Si", 0.9999, 0.3332, 0.055], ["C", 0.1667, 0.5, 0.0691], ["C", 0.3333, 0.8333, 0.0691], ["C", 0.1667, 1.0, 0.0691], ["C", 0.3333, 0.3333, 0.0691], ["C", 0.5, 0.6667, 0.0691], ["C", 0.5, 0.1667, 0.0691], ["C", 0.6667, 0.5, 0.0691], ["C", 0.8333, 0.8333, 0.0691], ["C", 0.6667, 1.0, 0.0691], ["C", 0.8333, 0.3333, 0.0691], ["C", 0.0, 0.6667, 0.0691], ["C", 0.0, 0.1667, 0.0691], ["Si", 0.1667, 0.5, 0.1108], ["Si", 0.3333, 0.8333, 0.1108], ["Si", 0.1667, 1.0, 0.1108], ["Si", 0.3333, 0.3333, 0.1108], ["Si", 0.5, 0.6667, 0.1108], ["Si", 0.5, 0.1667, 0.1108], ["Si", 0.6667, 0.5, 0.1108], ["Si", 0.8333, 0.8333, 0.1108], ["Si", 0.6667, 1.0, 0.1108], ["Si", 0.8333, 0.3333, 0.1108], ["Si", 0.0, 0.6667, 0.1108], ["Si", 0.0, 0.1667, 0.1108], ["C", 0.1667, 0.6667, 0.1247], ["C", 0.3333, 0.0, 0.1247], ["C", 0.1667, 0.1667, 0.1247], ["C", 0.3333, 0.5, 0.1247], ["C", 0.5, 0.8333, 0.1247], ["C", 0.5, 0.3333, 0.1247], ["C", 0.6667, 0.6667, 0.1247], ["C", 0.8333, 0.0, 0.1247], ["C", 0.6667, 0.1667, 0.1247], ["C", 0.8333, 0.5, 0.1247], ["C", 0.0, 0.8333, 0.1247], ["C", 0.0, 0.3333, 0.1247], ["Si", 0.1667, 0.6667, 0.1662], ["Si", 0.3333, 0.0, 0.1662], ["Si", 0.1667, 0.1667, 0.1662], ["Si", 0.3333, 0.5, 0.1662], ["Si", 0.5, 0.8333, 0.1662], ["Si", 0.5, 0.3333, 0.1662], ["Si", 0.6667, 0.6667, 0.1662], ["Si", 0.8333, 0.0, 0.1662], ["Si", 0.6667, 0.1667, 0.1662], ["Si", 0.8333, 0.5, 0.1662], ["Si", 0.0, 0.8333, 0.1662], ["Si", 0.0, 0.3333, 0.1662], ["C", 1.0, 0.5, 0.18], ["C", 0.1667, 0.8333, 0.18], ["C", 0.0, 0.0, 0.18], ["C", 0.1667, 0.3333, 0.18], ["C", 0.3333, 0.6667, 0.18], ["C", 0.3333, 0.1667, 0.18], ["C", 0.5, 0.5, 0.18], ["C", 0.6667, 0.8333, 0.18], ["C", 0.5, 1.0, 0.18], ["C", 0.6667, 0.3333, 0.18], ["C", 0.8333, 0.6667, 0.18], ["C", 0.8333, 0.1667, 0.18], ["Si", 1.0, 0.5, 0.2216], ["Si", 0.1667, 0.8333, 0.2216], ["Si", 0.0, 0.0, 0.2216], ["Si", 0.1667, 0.3333, 0.2216], ["Si", 0.3333, 0.6667, 0.2216], ["Si", 0.3333, 0.1667, 0.2216], ["Si", 0.5, 0.5, 0.2216], ["Si", 0.6667, 0.8333, 0.2216], ["Si", 0.5, 1.0, 0.2216], ["Si", 0.6667, 0.3333, 0.2216], ["Si", 0.8333, 0.6667, 0.2216], ["Si", 0.8333, 0.1667, 0.2216], ["C", 0.1667, 0.6667, 0.2355], ["C", 0.3333, 0.0, 0.2355], ["C", 0.1667, 0.1667, 0.2355], ["C", 0.3333, 0.5, 0.2355], ["C", 0.5, 0.8333, 0.2355], ["C", 0.5, 0.3333, 0.2355], ["C", 0.6667, 0.6667, 0.2355], ["C", 0.8333, 0.0, 0.2355], ["C", 0.6667, 0.1667, 0.2355], ["C", 0.8333, 0.5, 0.2355], ["C", 0.0, 0.8333, 0.2355], ["C", 0.0, 0.3333, 0.2355], ["H", 0.1667, 0.6667, 0.2591], ["H", 0.3333, 0.0, 0.2591], ["H", 0.1667, 0.1667, 0.2591], ["H", 0.3333, 0.5, 0.2591], ["H", 0.5, 0.8333, 0.2591], ["H", 0.5, 0.3333, 0.2591], ["H", 0.6667, 0.6667, 0.2591], ["H", 0.8333, 0.0, 0.2591], ["H", 0.6667, 0.1667, 0.2591], ["H", 0.8333, 0.5, 0.2591], ["H", 0.0, 0.8333, 0.2591], ["H", 0.0, 0.3333, 0.2591], ["O", 0.4041, 0.0712, 0.7027], ["O", 0.7628, 0.2257, 0.8278], ["Y", 0.3168, 0.181, 0.7398], ["Y", 0.8126, 0.0013, 0.6713], ["O", 0.3303, 0.1929, 0.7933], ["Y", 0.922, 0.3104, 0.8685], ["O", 0.4937, 0.4746, 0.9668], ["O", 0.4648, 0.6256, 0.9111], ["O", 0.7381, 0.4416, 0.693], ["O", 0.6867, 0.6497, 0.8493], ["O", 0.8212, 0.104, 0.7549], ["Y", 0.0122, 0.3142, 0.7426], ["O", 0.2415, 0.3571, 0.7528], ["O", 0.8393, 0.1689, 0.6378], ["Y", 0.9474, 0.6677, 0.6728], ["O", 0.8415, 0.1784, 0.9617], ["O", 0.6667, 0.8453, 0.6377], ["O", 0.3258, 0.1533, 0.6412], ["O", 0.8114, 0.6735, 0.6398], ["O", 0.5135, 0.0221, 0.7924], ["Y", 0.8823, 0.8842, 0.7343], ["Y", 0.8016, 0.3386, 0.9343], ["O", 0.982, 0.5024, 0.9649], ["Y", 0.4209, 0.5872, 0.7433], ["Y", 0.9998, 0.8492, 0.9346], ["O", 0.1413, 0.7459, 0.7944], ["O", 0.4289, 0.6036, 0.7973], ["O", 0.6291, 0.8968, 0.8863], ["Y", 0.8324, 0.5992, 0.8769], ["O", 0.0187, 0.3591, 0.6961], ["Y", 0.635, 0.6024, 0.9343], ["O", 0.339, 0.1675, 0.9649], ["O", 0.4969, 0.4731, 0.6402], ["O", 0.5083, 0.0109, 0.9617], ["O", 0.6693, 0.3235, 0.6379], ["Y", 0.9568, 0.5069, 0.803], ["Y", 0.1335, 0.7423, 0.7407], ["O", 0.9926, 0.5084, 0.6419], ["O", 0.3481, 0.0576, 0.8677], ["O", 0.6882, 0.8969, 0.8256], ["Y", 0.1625, 0.1866, 0.6692], ["O", 0.3322, 0.8424, 0.9091], ["Y", 0.8168, 0.8989, 0.8662], ["La", 0.5672, 0.029, 0.8573], ["O", 0.0395, 0.8856, 0.8499], ["O", 0.0027, 0.0674, 0.7035], ["Y", 0.8218, 0.3082, 0.6704], ["Y", 0.0336, 0.1924, 0.9323], ["Y", 0.5213, 0.8405, 0.9306], ["Y", 0.1774, 0.1353, 0.8644], ["Y", 0.2374, 0.3445, 0.8035], ["O", 0.0602, 0.1227, 0.819], ["Y", 0.555, 0.6643, 0.667], ["Y", 0.1571, 0.6257, 0.9333], ["Y", 0.3746, 0.7894, 0.7978], ["O", 0.8178, 0.7722, 0.904], ["Y", 0.6797, 0.6836, 0.8007], ["O", 0.9243, 0.7125, 0.7202], ["Y", 0.5121, 0.2958, 0.6721], ["O", 0.6401, 0.6252, 0.7521], ["O", 0.5622, 0.2603, 0.7506], ["O", 0.7047, 0.4589, 0.9124], ["O", 0.7388, 0.4864, 0.7944], ["O", 0.7197, 0.2086, 0.8933], ["O", 0.7088, 0.109, 0.6951], ["O", 0.1697, 0.353, 0.6401], ["O", 0.5073, 0.0084, 0.6383], ["O", 0.6604, 0.8138, 0.963], ["La", 0.5743, 0.0395, 0.7358], ["O", 0.3809, 0.5954, 0.6975], ["O", 0.8333, 0.6752, 0.9643], ["O", 0.1406, 0.8265, 0.6398], ["O", 0.9648, 0.5025, 0.7518], ["O", 0.1658, 0.7146, 0.6927], ["O", 0.9955, 0.0137, 0.9642], ["O", 0.7089, 0.8122, 0.6997], ["O", 0.9943, 0.0117, 0.6403], ["O", 0.0378, 0.7024, 0.9045], ["O", 0.3379, 0.6815, 0.9636], ["O", 0.9702, 0.1337, 0.8801], ["Y", 0.5587, 0.244, 0.7981], ["Y", 0.7491, 0.4976, 0.7409], ["O", 0.8792, 0.8729, 0.784], ["O", 0.1432, 0.9579, 0.7508], ["O", 0.3669, 0.7695, 0.7489], ["Y", 0.1896, 0.5343, 0.6718], ["La", 0.378, 0.0799, 0.9248], ["La", 0.4492, 0.6203, 0.8628], ["O", 0.3481, 0.3005, 0.6985], ["O", 0.9772, 0.5374, 0.8516], ["O", 0.0327, 0.3501, 0.7948], ["O", 0.354, 0.6872, 0.64], ["Y", 0.8483, 0.0939, 0.8018], ["O", 0.0123, 0.3958, 0.9127], ["O", 0.1665, 0.3441, 0.9639], ["O", 0.2895, 0.3711, 0.8515], ["Y", 0.1006, 0.9515, 0.7996], ["Y", 0.1909, 0.8106, 0.8673], ["Y", 0.3318, 0.9121, 0.6672], ["O", 0.3587, 0.7788, 0.846], ["O", 0.1644, 0.8287, 0.9625], ["O", 0.1545, 0.0721, 0.9123]]}, "structure_after_r2scan": {"lattice_angstrom": [[9.228, 5.328, 0.0], [-9.228, 5.328, 0.0], [0.0, 0.0, 45.443]], "sites_fractional": [["Si", 0.9982, 0.502, 0.6043], ["Si", 0.1615, 0.8344, 0.6037], ["Si", 0.9999, 0.0037, 0.604], ["Si", 0.1689, 0.3376, 0.6033], ["Si", 0.339, 0.6736, 0.6036], ["Si", 0.3334, 0.1659, 0.6039], ["Si", 0.5011, 0.5006, 0.6023], ["Si", 0.6697, 0.8396, 0.6014], ["Si", 0.5027, 0.0024, 0.603], ["Si", 0.6685, 0.3311, 0.6016], ["Si", 0.8287, 0.669, 0.6035], ["Si", 0.8348, 0.1675, 0.602], ["C", 0.1672, 0.6685, 0.5909], ["C", 0.3319, 0.9996, 0.5899], ["C", 0.1684, 0.1696, 0.59], ["C", 0.3353, 0.5039, 0.5897], ["C", 0.5016, 0.8364, 0.5887], ["C", 0.5002, 0.3328, 0.5895], ["C", 0.6649, 0.6686, 0.5888], ["C", 0.8364, 0.003, 0.5883], ["C", 0.668, 0.1664, 0.5881], ["C", 0.8337, 0.5028, 0.5897], ["C", 0.9975, 0.8353, 0.5898], ["C", 0.0016, 0.3374, 0.5897], ["Si", 0.1667, 0.6668, 0.5483], ["Si", 0.3328, 0.9998, 0.5481], ["Si", 0.1669, 0.1669, 0.5481], ["Si", 0.3337, 0.5009, 0.5478], ["Si", 0.5, 0.8337, 0.5475], ["Si", 0.4996, 0.3328, 0.5477], ["Si", 0.6663, 0.6669, 0.5475], ["Si", 0.8341, 0.0005, 0.5473], ["Si", 0.6668, 0.1661, 0.5473], ["Si", 0.8339, 0.5007, 0.5479], ["Si", 0.9994, 0.8338, 0.5481], ["Si", 0.0003, 0.3344, 0.5479], ["C", 0.1667, 0.5, 0.5339], ["C", 0.3333, 0.8333, 0.5339], ["C", 0.1667, 1.0, 0.5339], ["C", 0.3333, 0.3333, 0.5339], ["C", 0.5, 0.6667, 0.5339], ["C", 0.5, 0.1667, 0.5339], ["C", 0.6667, 0.5, 0.5339], ["C", 0.8333, 0.8333, 0.5339], ["C", 0.6667, 1.0, 0.5339], ["C", 0.8333, 0.3333, 0.5339], ["C", 0.0, 0.6667, 0.5339], ["C", 0.0, 0.1667, 0.5339], ["Si", 0.1667, 0.5, 0.4922], ["Si", 0.3333, 0.8333, 0.4922], ["Si", 0.1667, 1.0, 0.4922], ["Si", 0.3333, 0.3333, 0.4922], ["Si", 0.5, 0.6667, 0.4922], ["Si", 0.5, 0.1667, 0.4922], ["Si", 0.6667, 0.5, 0.4922], ["Si", 0.8333, 0.8333, 0.4922], ["Si", 0.6667, 1.0, 0.4922], ["Si", 0.8333, 0.3333, 0.4922], ["Si", 0.0, 0.6667, 0.4922], ["Si", 0.0, 0.1667, 0.4922], ["C", 0.1667, 0.6667, 0.4784], ["C", 0.3333, 0.0, 0.4784], ["C", 0.1667, 0.1667, 0.4784], ["C", 0.3333, 0.5, 0.4784], ["C", 0.5, 0.8333, 0.4784], ["C", 0.5, 0.3333, 0.4784], ["C", 0.6667, 0.6667, 0.4784], ["C", 0.8333, 0.0, 0.4784], ["C", 0.6667, 0.1667, 0.4784], ["C", 0.8333, 0.5, 0.4784], ["C", 0.0, 0.8333, 0.4784], ["C", 0.0, 0.3333, 0.4784], ["Si", 0.1667, 0.6667, 0.4368], ["Si", 0.3333, 0.0, 0.4368], ["Si", 0.1667, 0.1667, 0.4368], ["Si", 0.3333, 0.5, 0.4368], ["Si", 0.5, 0.8333, 0.4368], ["Si", 0.5, 0.3333, 0.4368], ["Si", 0.6667, 0.6667, 0.4368], ["Si", 0.8333, 0.0, 0.4368], ["Si", 0.6667, 0.1667, 0.4368], ["Si", 0.8333, 0.5, 0.4368], ["Si", 0.0, 0.8333, 0.4368], ["Si", 0.0, 0.3333, 0.4368], ["C", 1.0, 0.5, 0.4231], ["C", 0.1667, 0.8333, 0.4231], ["C", 0.0, 0.0, 0.4231], ["C", 0.1667, 0.3333, 0.4231], ["C", 0.3333, 0.6667, 0.4231], ["C", 0.3333, 0.1667, 0.4231], ["C", 0.5, 0.5, 0.4231], ["C", 0.6667, 0.8333, 0.4231], ["C", 0.5, 1.0, 0.4231], ["C", 0.6667, 0.3333, 0.4231], ["C", 0.8333, 0.6667, 0.4231], ["C", 0.8333, 0.1667, 0.4231], ["Si", 1.0, 0.5, 0.3814], ["Si", 0.1667, 0.8333, 0.3814], ["Si", 0.0, 0.0, 0.3814], ["Si", 0.1667, 0.3333, 0.3814], ["Si", 0.3333, 0.6667, 0.3814], ["Si", 0.3333, 0.1667, 0.3814], ["Si", 0.5, 0.5, 0.3814], ["Si", 0.6667, 0.8333, 0.3814], ["Si", 0.5, 1.0, 0.3814], ["Si", 0.6667, 0.3333, 0.3814], ["Si", 0.8333, 0.6667, 0.3814], ["Si", 0.8333, 0.1667, 0.3814], ["C", 0.1667, 0.6667, 0.3675], ["C", 0.3333, 0.0, 0.3675], ["C", 0.1667, 0.1667, 0.3675], ["C", 0.3333, 0.5, 0.3675], ["C", 0.5, 0.8333, 0.3675], ["C", 0.5, 0.3333, 0.3675], ["C", 0.6667, 0.6667, 0.3675], ["C", 0.8333, 0.0, 0.3675], ["C", 0.6667, 0.1667, 0.3675], ["C", 0.8333, 0.5, 0.3675], ["C", 0.0, 0.8333, 0.3675], ["C", 0.0, 0.3333, 0.3675], ["H", 0.1667, 0.6667, 0.344], ["H", 0.3333, 0.0, 0.344], ["H", 0.1667, 0.1667, 0.344], ["H", 0.3333, 0.5, 0.344], ["H", 0.5, 0.8333, 0.344], ["H", 0.5, 0.3333, 0.344], ["H", 0.6667, 0.6667, 0.344], ["H", 0.8333, 0.0, 0.344], ["H", 0.6667, 0.1667, 0.344], ["H", 0.8333, 0.5, 0.344], ["H", 0.0, 0.8333, 0.344], ["H", 0.0, 0.3333, 0.344], ["Si", 0.9968, 0.4963, 0.9999], ["Si", 0.1677, 0.8314, 0.9984], ["Si", 0.9998, 0.001, 0.9996], ["Si", 0.1694, 0.3357, 0.9989], ["Si", 0.3351, 0.6664, 0.9995], ["Si", 0.333, 0.164, 0.9994], ["Si", 0.4979, 0.4961, 0.0014], ["Si", 0.6661, 0.8274, 0.9986], ["Si", 0.4997, 0.9979, 0.9975], ["Si", 0.6642, 0.3326, 0.0087], ["Si", 0.8309, 0.6668, 0.0002], ["Si", 0.838, 0.1661, 0.9977], ["C", 0.165, 0.6642, 0.013], ["C", 0.3342, 0.9973, 0.0129], ["C", 0.1676, 0.1672, 0.0132], ["C", 0.3333, 0.5003, 0.0141], ["C", 0.502, 0.8342, 0.0128], ["C", 0.497, 0.329, 0.0155], ["C", 0.6657, 0.6643, 0.0145], ["C", 0.8315, 0.9983, 0.0128], ["C", 0.6682, 0.1654, 0.0119], ["C", 0.8325, 0.5002, 0.0143], ["C", 0.001, 0.8332, 0.013], ["C", 0.9997, 0.3318, 0.0133], ["Si", 0.1667, 0.6662, 0.0548], ["Si", 0.3329, 0.9985, 0.0546], ["Si", 0.1666, 0.1665, 0.0548], ["Si", 0.333, 0.5004, 0.0552], ["Si", 0.5, 0.8333, 0.0546], ["Si", 0.4986, 0.3324, 0.0567], ["Si", 0.6665, 0.6671, 0.0554], ["Si", 0.8332, 0.9998, 0.0546], ["Si", 0.6668, 0.1655, 0.0557], ["Si", 0.8337, 0.5008, 0.0564], ["Si", 0.0004, 0.8339, 0.0548], ["Si", 0.0005, 0.3327, 0.0548], ["C", 0.1667, 0.5, 0.0691], ["C", 0.3333, 0.8333, 0.0691], ["C", 0.1667, 1.0, 0.0691], ["C", 0.3333, 0.3333, 0.0691], ["C", 0.5, 0.6667, 0.0691], ["C", 0.5, 0.1667, 0.0691], ["C", 0.6667, 0.5, 0.0691], ["C", 0.8333, 0.8333, 0.0691], ["C", 0.6667, 1.0, 0.0691], ["C", 0.8333, 0.3333, 0.0691], ["C", 0.0, 0.6667, 0.0691], ["C", 0.0, 0.1667, 0.0691], ["Si", 0.1667, 0.5, 0.1108], ["Si", 0.3333, 0.8333, 0.1108], ["Si", 0.1667, 1.0, 0.1108], ["Si", 0.3333, 0.3333, 0.1108], ["Si", 0.5, 0.6667, 0.1108], ["Si", 0.5, 0.1667, 0.1108], ["Si", 0.6667, 0.5, 0.1108], ["Si", 0.8333, 0.8333, 0.1108], ["Si", 0.6667, 1.0, 0.1108], ["Si", 0.8333, 0.3333, 0.1108], ["Si", 0.0, 0.6667, 0.1108], ["Si", 0.0, 0.1667, 0.1108], ["C", 0.1667, 0.6667, 0.1247], ["C", 0.3333, 0.0, 0.1247], ["C", 0.1667, 0.1667, 0.1247], ["C", 0.3333, 0.5, 0.1247], ["C", 0.5, 0.8333, 0.1247], ["C", 0.5, 0.3333, 0.1247], ["C", 0.6667, 0.6667, 0.1247], ["C", 0.8333, 0.0, 0.1247], ["C", 0.6667, 0.1667, 0.1247], ["C", 0.8333, 0.5, 0.1247], ["C", 0.0, 0.8333, 0.1247], ["C", 0.0, 0.3333, 0.1247], ["Si", 0.1667, 0.6667, 0.1662], ["Si", 0.3333, 0.0, 0.1662], ["Si", 0.1667, 0.1667, 0.1662], ["Si", 0.3333, 0.5, 0.1662], ["Si", 0.5, 0.8333, 0.1662], ["Si", 0.5, 0.3333, 0.1662], ["Si", 0.6667, 0.6667, 0.1662], ["Si", 0.8333, 0.0, 0.1662], ["Si", 0.6667, 0.1667, 0.1662], ["Si", 0.8333, 0.5, 0.1662], ["Si", 0.0, 0.8333, 0.1662], ["Si", 0.0, 0.3333, 0.1662], ["C", 1.0, 0.5, 0.18], ["C", 0.1667, 0.8333, 0.18], ["C", 0.0, 0.0, 0.18], ["C", 0.1667, 0.3333, 0.18], ["C", 0.3333, 0.6667, 0.18], ["C", 0.3333, 0.1667, 0.18], ["C", 0.5, 0.5, 0.18], ["C", 0.6667, 0.8333, 0.18], ["C", 0.5, 1.0, 0.18], ["C", 0.6667, 0.3333, 0.18], ["C", 0.8333, 0.6667, 0.18], ["C", 0.8333, 0.1667, 0.18], ["Si", 1.0, 0.5, 0.2216], ["Si", 0.1667, 0.8333, 0.2216], ["Si", 0.0, 0.0, 0.2216], ["Si", 0.1667, 0.3333, 0.2216], ["Si", 0.3333, 0.6667, 0.2216], ["Si", 0.3333, 0.1667, 0.2216], ["Si", 0.5, 0.5, 0.2216], ["Si", 0.6667, 0.8333, 0.2216], ["Si", 0.5, 1.0, 0.2216], ["Si", 0.6667, 0.3333, 0.2216], ["Si", 0.8333, 0.6667, 0.2216], ["Si", 0.8333, 0.1667, 0.2216], ["C", 0.1667, 0.6667, 0.2355], ["C", 0.3333, 0.0, 0.2355], ["C", 0.1667, 0.1667, 0.2355], ["C", 0.3333, 0.5, 0.2355], ["C", 0.5, 0.8333, 0.2355], ["C", 0.5, 0.3333, 0.2355], ["C", 0.6667, 0.6667, 0.2355], ["C", 0.8333, 0.0, 0.2355], ["C", 0.6667, 0.1667, 0.2355], ["C", 0.8333, 0.5, 0.2355], ["C", 0.0, 0.8333, 0.2355], ["C", 0.0, 0.3333, 0.2355], ["H", 0.1667, 0.6667, 0.2591], ["H", 0.3333, 0.0, 0.2591], ["H", 0.1667, 0.1667, 0.2591], ["H", 0.3333, 0.5, 0.2591], ["H", 0.5, 0.8333, 0.2591], ["H", 0.5, 0.3333, 0.2591], ["H", 0.6667, 0.6667, 0.2591], ["H", 0.8333, 0.0, 0.2591], ["H", 0.6667, 0.1667, 0.2591], ["H", 0.8333, 0.5, 0.2591], ["H", 0.0, 0.8333, 0.2591], ["H", 0.0, 0.3333, 0.2591], ["O", 0.3625, 0.9844, 0.7144], ["O", 0.7712, 0.2129, 0.8255], ["Y", 0.335, 0.1561, 0.7409], ["Y", 0.8206, 0.0053, 0.6716], ["O", 0.3746, 0.2125, 0.7909], ["Y", 0.9305, 0.2988, 0.8661], ["O", 0.4932, 0.4702, 0.9671], ["O", 0.4608, 0.6078, 0.9109], ["O", 0.7468, 0.4492, 0.6909], ["O", 0.6834, 0.6279, 0.849], ["O", 0.8394, 0.0787, 0.7543], ["Y", 0.0217, 0.2979, 0.7414], ["O", 0.2464, 0.3408, 0.751], ["O", 0.8396, 0.1672, 0.6376], ["Y", 0.9543, 0.6687, 0.6719], ["O", 0.8432, 0.1716, 0.9613], ["O", 0.6763, 0.8514, 0.6373], ["O", 0.3359, 0.1653, 0.6407], ["O", 0.8152, 0.6687, 0.6392], ["O", 0.5164, 0.0003, 0.7914], ["Y", 0.8788, 0.8723, 0.735], ["Y", 0.8045, 0.3212, 0.9319], ["O", 0.9757, 0.4917, 0.9642], ["Y", 0.4268, 0.5662, 0.742], ["Y", 0.9939, 0.8314, 0.9349], ["O", 0.1498, 0.73, 0.7921], ["O", 0.4362, 0.5826, 0.7966], ["O", 0.6305, 0.885, 0.8871], ["Y", 0.8337, 0.5827, 0.8765], ["O", 0.0189, 0.3212, 0.6929], ["Y", 0.6333, 0.5858, 0.934], ["O", 0.3465, 0.1676, 0.9642], ["O", 0.5044, 0.4967, 0.639], ["O", 0.5113, 0.0051, 0.9611], ["O", 0.6705, 0.3187, 0.6372], ["Y", 0.9723, 0.4941, 0.8006], ["Y", 0.1621, 0.7588, 0.7377], ["O", 0.9925, 0.5033, 0.6416], ["O", 0.342, 0.0315, 0.8666], ["O", 0.6942, 0.8909, 0.8265], ["Y", 0.1666, 0.182, 0.6704], ["O", 0.3277, 0.8183, 0.9088], ["Y", 0.8128, 0.8789, 0.8664], ["La", 0.5713, 0.0122, 0.8561], ["O", 0.0307, 0.8574, 0.8504], ["O", 0.002, 0.0397, 0.7019], ["Y", 0.817, 0.3015, 0.6702], ["Y", 0.0401, 0.1822, 0.9324], ["Y", 0.5196, 0.8243, 0.9308], ["Y", 0.1769, 0.114, 0.8631], ["Y", 0.2515, 0.3275, 0.8018], ["O", 0.0795, 0.1027, 0.816], ["Y", 0.5437, 0.6811, 0.6666], ["Y", 0.1567, 0.6054, 0.9333], ["Y", 0.3801, 0.7689, 0.7972], ["O", 0.8142, 0.7515, 0.9038], ["Y", 0.6796, 0.6503, 0.7998], ["O", 0.9372, 0.7103, 0.7199], ["Y", 0.529, 0.345, 0.6666], ["O", 0.6473, 0.6064, 0.7502], ["O", 0.5923, 0.2422, 0.7485], ["O", 0.7043, 0.4431, 0.9128], ["O", 0.757, 0.4788, 0.7925], ["O", 0.7293, 0.2019, 0.8903], ["O", 0.7009, 0.1029, 0.6939], ["O", 0.1773, 0.3481, 0.6394], ["O", 0.5041, 0.0022, 0.6385], ["O", 0.6621, 0.8075, 0.9629], ["La", 0.5829, 0.006, 0.7359], ["O", 0.3699, 0.5516, 0.696], ["O", 0.8291, 0.6637, 0.9645], ["O", 0.1467, 0.8305, 0.6401], ["O", 0.9771, 0.4857, 0.7494], ["O", 0.167, 0.6991, 0.6908], ["O", 0.9966, 0.0043, 0.9636], ["O", 0.6887, 0.8201, 0.7021], ["O", 0.0004, 0.0155, 0.6401], ["O", 0.0349, 0.6827, 0.9049], ["O", 0.3374, 0.6742, 0.9637], ["O", 0.9689, 0.1154, 0.8762], ["Y", 0.5858, 0.2326, 0.7958], ["Y", 0.7675, 0.4883, 0.7394], ["O", 0.872, 0.8457, 0.785], ["O", 0.1395, 0.9512, 0.7535], ["O", 0.3771, 0.7449, 0.7486], ["Y", 0.1825, 0.5174, 0.6706], ["La", 0.3641, 0.0523, 0.9258], ["La", 0.4454, 0.597, 0.8626], ["O", 0.3589, 0.256, 0.6984], ["O", 0.9841, 0.5264, 0.85], ["O", 0.0414, 0.331, 0.794], ["O", 0.3534, 0.6845, 0.6405], ["Y", 0.8628, 0.0773, 0.8017], ["O", 0.0154, 0.3794, 0.9113], ["O", 0.1656, 0.3403, 0.9633], ["O", 0.2855, 0.352, 0.8508], ["Y", 0.0873, 0.9119, 0.8001], ["Y", 0.1897, 0.7864, 0.8674], ["Y", 0.3337, 0.9095, 0.6683], ["O", 0.357, 0.7545, 0.8453], ["O", 0.1688, 0.8285, 0.962], ["O", 0.1473, 0.053, 0.9115]]}, "definitions": "The barrier for holes is the channel's valence edge less the insulator's, and that for electrons is the insulator's conduction edge less the channel's. By our own rule, the glass's valence edge passes over one filled level for every 20 anions, which in oxides usually puts it 0.2 to 0.7 eV under the highest, and with nitrogen can put it further. Its conduction edge passes over up to as many empty levels that are spread over fewer than ten atoms.", "notes_on_the_results": {"caveats": ["Half or more of this design's stacks partly crystallised, so its mean barriers aren't those of a wholly amorphous insulator."]}, "run_times": ["r²SCAN and HSE06 on the channel's crystal (8 atoms): 8 s on 16 vCPUs (Intel Xeon).", "melt, quench and vibrations of the glass with PET-MAD, 6 runs (100 atoms): 885 to 1,551 s each on 4 vCPUs (AMD EPYC, Intel Xeon).", "r²SCAN relaxation of the glass in the DFT code, 6 runs (100 atoms): 104 to 495 s each on 16 vCPUs (AMD EPYC, Intel Xeon).", "levels of the glass in the DFT code, once with HSE06 and twice with dielectric-dependent PBE0, 6 runs (100 atoms): 211 to 516 s each on 16 vCPUs (AMD EPYC, Intel Xeon).", "melt and quench of the insulator on the channel with PET-MAD, 10 runs (270 atoms): 835 to 1,070 s each on 16 vCPUs (AMD EPYC, Intel Xeon).", "r²SCAN relaxation of the stack in the DFT code, 10 runs (366 atoms): 202 to 827 s each on 16 vCPUs (Intel Xeon)."]}